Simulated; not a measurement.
{"formula": "Li4Ca2MgSi2N6", "space_group": "C2/m", "property": "point defect", "of": {"defect": "interstitial H"}, "method": {"name": "HSE06 supercell at one k-point, with the atoms held where r²SCAN left them after a search in PBEsol, and corrected for its size", "program": "VASP 6.6.1, with our DFT code for the band gap and the permittivities, and pydefect 0.10.1 for the correction", "known_error": "Hydrogen's levels were 0.09 eV from measured ones on average in eight semiconductors, though in wide gaps it came out deep where a shallow state is also seen."}, "notes": ["Charges from +1 to −1 were calculated, in a supercell of 90 atoms whose images lie 9.8 Å apart. There, at one mean-value k-point, away from Γ, VASP relaxed twelve defect structures with PBEsol, and then, with r²SCAN, the best at each charge that the defect held. A relaxation stops, often at its first step in the second functional, once it is predicted to gain under 4 meV more in the first or 8 meV in the second, and that gain is counted. One that runs out of steps may have up to 50 meV left. The size correction (after Kumagai and Oba) uses a static permittivity of 10 to 31 by axis.", "Only its likeliest places were calculated, so a lower one may have been missed. Only the nearest neighbours are listed, so longer bonds may be left out.", "The remaining notes are on the crystal's structure and ground state.", "The gap in r²SCAN is typically 20 to 30% too narrow, by our tests."], "caution": "Some of these results are doubtful; see the notes after them.", "values": {"host_band_gap_eV": 4.59, "stable_charges": [1, -1], "transition_levels": [{"charges": "+1/-1", "above_valence_band_eV": 2.98, "below_conduction_band_eV": 1.61}]}, "structure": {"cell": {"a": 5.876, "b": 9.774, "c": 5.597, "beta": 94.88}, "sites": [["Li", "8j", 0.1611, 0.1711, 0.6244], ["Ca", "4g", 0, 0.3221, 0], ["Mg", "2a", 0, 0, 0], ["Si", "4i", 0.3213, 0, 0.3674], ["N", "4i", 0.378, 0, 0.6873], ["N", "8j", 0.1776, 0.1442, 0.2521]], "relaxed_in": "r²SCAN", "starting_structure": "a calculated one from the Materials Project"}, "ground_state": {"method": "r²SCAN", "program": "our DFT code", "energy_above_hull_meV_per_atom": 0, "magnetic_order": "none"}, "notes_on_the_results": {"notes": ["VASP then ran HSE06 on four of the defect's structures and on the perfect cell, with the atoms held. Those are the states that were stable in r²SCAN or might become so, and the hybrid hasn't tested any other charge. The valence-band top is the perfect cell's highest level, moved by r²SCAN's step from its k-point to the true top, and the gap of 4.6 eV is HSE06's by our DFT code.", "As the Fermi level rises through the gap, the defect's charge goes from +1 to −1. (+1/−1) lies 2.98 eV above the valence-band top and 1.61 eV below the conduction-band bottom. It takes more than one electron at once (negative U), and there the charge 0 lies 1.11 eV higher.", "Counting from the valence-band top, the study from r²SCAN's energies, in the same gap, has (+1/−1) at 2.96 eV.", "At a charge of +1, it has 1 N at 1.03 Å, and one Li atom has moved 0.8 Å away from it. At a charge of −1, it has 4 Li at 1.84 Å and 2 Si at 1.89 to 2.16 Å.", "HSE06 often makes so wide a gap too narrow, by a few tenths of an eV or, in the widest, by over 2 eV, so levels may lie further from one edge or both than is given, and one just inside the true gap may be missed."]}, "run_times": {"this_property": ["Our DFT code, r²SCAN single point (15 atoms, 60 k-points): 8 s on 4 vCPUs (AMD EPYC).", "Our DFT code, HSE06 single point with band energies (15 atoms, 36 k-points, bands at 5 k-points): 34 s on 16 vCPUs (AMD EPYC).", "Our DFT code, r²SCAN single point with band energies (15 atoms, 126 k-points, bands at 4 k-points): 12 s on 4 vCPUs (AMD EPYC).", "Our DFT code, r²SCAN DFPT Γ-point phonons, permittivity and Born charges with their ground state (15 atoms, 60 k-points, further k-points of its own for the field's response): 26 s on 16 vCPUs (AMD EPYC).", "Our DFT code, r²SCAN DFPT Γ-point phonons with their ground state (15 atoms, 240 k-points): 39 s on 16 vCPUs (AMD EPYC).", "pydefect, finite-size charge corrections, 19 runs: 2 to 3 s each on 4 vCPUs, summing to 41 s.", "Its runs, timed or not, include those on the perfect crystal, and the semilocal search for the defect's structures."]}}